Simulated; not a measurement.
{"formula": "LaNi4In", "space_group": "Cmmm", "property": "optical response and colour of a metal", "method": {"name": "r²SCAN", "program": "dft", "known_error": "In our tests on 21 metals, its reflectance near 633 nm missed the measured one by 4 percentage points in the median, but by 19 to 28 in copper, TiN and AuAl₂, and in an earlier test by 38 in VN."}, "notes": ["The spectrum is that of independent particles, without local fields or spin–orbit coupling. The free electrons' damping isn't calculated, but taken as 0.1 eV. The transitions between bands are smeared by 0.1 eV, and their lifetimes, which would smooth peaks and dips, are left out.", "A reflectance is a flat surface's at normal incidence, and the colour is that of its mirror reflection in daylight. They and ε are means over polarisations. The film is free-standing and has that mean ε, and the sunlight is AM1.5G. The sphere is far smaller than the wavelength, and a value for a range is a mean over photon energy.", "r²SCAN misplaces the f levels of La, so the transitions from or to them are unreliable.", "The lowest plasmon is taken as the first energy at which ε₁ rises through zero with an ε₂ under 2, or under 5 if that zero is sharp. The strongest peak of energy loss can lie far higher. Over 8 eV ε₁ often grazes zero, so the plasmon can be many eV wide, and another zero could have counted. Its energy hasn't been tested against measurement."], "caution": "The crystal's structure or ground state is in some doubt; see the notes after the results.", "structure": {"cell": {"a": 5.147, "b": 8.979, "c": 4.109}, "sites": [["La", "2a", 0, 0, 0], ["Ni", "4f", 0.25, 0.25, 0.5], ["Ni", "4i", 0, 0.3073, 0], ["In", "2c", 0.5, 0, 0.5]], "relaxed_in": "r²SCAN", "starting_structure": "a guess, made by putting other elements into another crystal's structure, and relaxing or resizing it with learned potentials"}, "values": {"unscreened_plasma_energy_of_free_electrons_eV": 3.49, "least_unscreened_plasma_energy_over_polarisations_eV": 3.36, "polarisation_of_plasmon_and_onset": "none, as they are those of the mean ε", "lowest_plasmon_eV": 12.87, "interband_onset_eV": null, "reflectance_percent": {"450 nm": 52, "550 nm": 60, "633 nm": 64, "650 nm": 64}, "permittivity_at_633_nm": {"ε1": -9.0, "ε2": 21}, "interband_ε2": {"0.5 eV": 89, "0.75 eV": 62, "1 eV": 43, "1.25 eV": 35, "1.5 eV": 25, "2 eV": 20, "3 eV": 10, "5 eV": 7.2}, "plasmonic_quality_−ε1/ε2_at_633_nm": 0.43, "colour_CIELAB": {"L*": 82, "a*": 1, "b*": 7, "C*": 8}, "sunlight_absorbed_by_an_opaque_piece_percent": 36, "daylight_through_a_10_nm_film_percent": 26, "width_of_hyperbolic_range_eV": 0.0, "absorption_of_a_small_sphere_in_water_um2_per_um3": {"400 to 700 nm": 20, "700 to 1350 nm": 4.6}, "mean_interband_ε2_from_800_to_2500_nm": 48}, "ground_state": {"method": "r²SCAN", "program": "dft", "energy_above_hull_meV_per_atom": 25, "magnetic_order": "none"}, "notes_on_the_results": {"notes": ["The free electrons' plasma energy is 3.49 eV (3.4 along a, 3.4 along b and 3.7 along c). With the transitions between bands, the lowest plasmon lies at 12.87 eV, where the mean ε₁ rises through zero and ε₂, with the free electrons' part, is 1.1.", "The mean ε₂ of the transitions between bands is already over 1 at 0.3 eV, the lowest energy that is looked at, so no onset is given. A clear window, in which it stays under 1 just above the plasmon, is looked for only where the plasmon lies under 5 eV.", "At 633 nm, depending on the polarisation, it reflects 64% along a, 66% along b and 62% along c, a contrast of 5 points by the unrounded values.", "The absorption of a small sphere of it in water has no strong, clear peak between 0.5 and 5 eV, but rises to 72 μm² per μm³ by 5 eV. The sphere's plasmon needs ε₁ near −3.5 and a small ε₂.", "From 6.43 eV to 8 eV, the highest that is looked at, ε₁ is negative for one polarisation and positive for another, and that is the widest of several such stretches. But to count as hyperbolic it has to be larger in size than ε₂ in both, and no such range is 0.05 eV wide. Within that stretch it comes nearest at 7.76 eV, where ε is −0.87 + 4.0i along a, −1.3 + 3.2i along b and 1.5 + 4.0i along c.", "The remaining notes are on the crystal's structure and ground state.", "Learned potentials relaxed some other structures of this formula and put them higher, and DFT didn't calculate them, so one may still be lower."]}, "run_times": {"this_property": ["r²SCAN single point with independent-particle optics (6 atoms, 672 k-points, 336-point k-mesh for the optics, 113 bands, k·p interpolation between the k-points): 2.0 min on 4 vCPUs (AMD EPYC)."]}}